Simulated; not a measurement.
{"formula": "KCdInCl4", "space_group": "P2_1/m", "property": "orbital make-up of the electronic states", "method": {"name": "r²SCAN+rVV10, with Löwdin's projections of the states", "program": "our DFT code", "known_error": "In our tests on 61 crystals, our DFT code and VASP agreed within 0.05 eV on a centre and 1 point on a share nine times in ten, but another choice of orbitals often changes a share by 10 to 60% of itself, and typically moves a centre by 0.1 eV, or by 0.3 for an early metal's d and 0.7 for a metal's p."}, "notes": ["Our DFT code projects the states on free atoms' orbitals, made orthogonal by Löwdin's method, and our own script averages over energy, so counts and shares are approximate.", "A shell's centre is the mean energy of the middle 80% of its filled states, over all its element's atoms, and its marks are the means around their 10% and 90% points. Its count includes its share of the bonds, so a formally empty shell has one too.", "In our tests against measurement (in arXiv:1505.05245 and arXiv:2007.11150), r²SCAN put the d states of Zn and Cd 1.6 to 3.2 eV too high.", "Energies are from the valence-band top, and states are counted down to −17 eV. A shell may have gaps between its marks, so its centre is a mean and needn't be a level. Weight in a distant band can pull a mark far out, and the centre too.", "The shares of the highest filled and the lowest empty state are means over any states that are degenerate with them. Those within 0.3 eV can differ, since a flatter band nearby can outweigh that state.", "These states are calculated without spin–orbit coupling, which would split In 5p.", "The remaining notes are on the crystal's structure and ground state.", "The gap of a halide in r²SCAN+rVV10 is typically 25 to 35% too narrow, by our tests."], "caution": "Some of these results are doubtful; see the notes after them.", "values": {"filled_shells": {"K 3p": {"electrons_per_atom": 6.0, "centre_eV": -12.41, "lower_mark_eV": -12.4, "upper_mark_eV": -12.4}, "Cd 4d": {"electrons_per_atom": 10.0, "centre_eV": -7.62, "lower_mark_eV": -7.7, "upper_mark_eV": -7.0}, "In 5s": {"electrons_per_atom": 1.9, "centre_eV": -1.75, "lower_mark_eV": -4.2, "upper_mark_eV": -0.1}, "In 5p": {"electrons_per_atom": 0.7, "centre_eV": null, "lower_mark_eV": null, "upper_mark_eV": -2.1}, "Cl 3p": {"electrons_per_atom": 5.6, "centre_eV": -2.23, "lower_mark_eV": -3.8, "upper_mark_eV": -1.4}}, "shares_within_0.3_eV_of_the_valence_band_top_percent": {"In 5s": 52, "Cl 3p": 43, "Cd 4d": 1, "the rest": 3}, "shares_within_0.3_eV_of_the_conduction_band_bottom_percent": {"In 5p": 35, "Cl 3p": 15, "In 5s": 1, "the rest": 49}, "shares_of_the_highest_filled_state_percent": {"In 5s": 50, "Cl 3p": 47, "Cd 4d": 1, "the rest": 2}, "shares_of_the_lowest_empty_state_percent": {"In 5p": 33, "Cl 3p": 13, "the rest": 53}}, "structure": {"cell": {"a": 7.275, "b": 7.031, "c": 8.561, "beta": 108.57}, "sites": [["K", "2e", 0.219, 0.25, 0.0578], ["Cd", "2e", 0.7649, 0.25, 0.2034], ["In", "2e", 0.2588, 0.25, 0.5583], ["Cl", "2e", 0.5642, 0.25, 0.9107], ["Cl", "2e", 0.5679, 0.25, 0.3875], ["Cl", "4f", -0.0086, 0.0089, 0.7446]], "relaxed_in": "r²SCAN+rVV10", "starting_structure": "a calculated one from the Alexandria database"}, "ground_state": {"method": "r²SCAN+rVV10", "program": "our DFT code", "energy_above_hull_meV_per_atom": 95, "magnetic_order": "none"}, "notes_on_the_results": {"notes": ["Part of In 5p lies far down, among the s bands, which pull its lower mark down to −14.7 eV, and can pull its centre too, which comes out at −5.15 eV, so neither is given as a value.", "The highest energy at which K 3p holds most of the states is −12.30 eV, and the next band begins 4.55 eV above that.", "The rest of the states lies in shells that aren't named, such as most elements' outer s, or in no orbital, as between the atoms. At the conduction-band bottom it is so large that the named shells are a poor description. Most metals' empty p shells aren't projected on, so their neighbours' counts and shares take in part of that weight."]}, "run_times": {"this_property": ["Our DFT code, r²SCAN+rVV10 single point with density of states (14 atoms, 48 k-points, 448-point k-mesh for the density of states): 54 s on 16 vCPUs (Intel Xeon)."]}}